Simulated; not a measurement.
{"formula": "CrPaOsO6", "space_group": "P-31c", "property": "a calculation that gave no result", "of": {"calculation": "magnetocrystalline anisotropy", "settings": {"functional": "r2SCAN", "self-consistent": true}}, "method": {"name": "magnetocrystalline anisotropy, for the crystal as relaxed in r²SCAN+U (U = 1 eV on Cr)", "program": "dft"}, "notes": ["The remaining notes are on the crystal's structure and ground state.", "Few compounds of Pa have been made, so a missing competing phase is likelier than usual.", "The ground state's two gaps alone don't show whether spin–orbit coupling has inverted the bands.", "The magnetic orders were compared without spin–orbit coupling, which is strong on Os, and can change which is lowest.", "r²SCAN+U can choose the wrong magnetic order, or give one to a crystal that really has none."], "caution": "The crystal's structure or ground state is in some doubt; see the notes after the results.", "structure": {"cell": {"a": 5.276, "c": 8.639}, "sites": [["Cr", "2c", "1/3", "2/3", 0.25], ["Pa", "2d", "2/3", "1/3", 0.25], ["Os", "2b", 0, 0, 0], ["O", "12i", 0.0267, 0.3361, 0.1249]], "relaxed_in": "r²SCAN+U (U = 1 eV on Cr)", "starting_structure": "a calculated one from the Alexandria database"}, "ground_state": {"method": "r²SCAN+U", "program": "dft", "energy_above_hull_meV_per_atom": 212, "magnetic_order": "ferrimagnetic", "kind_of_order_is_decided_in_this_method": false}, "notes_on_the_results": {"notes": ["The anisotropy is not settled, since second variation fails for a 5f shell, and self-consistent runs alone aren't made for an order of so low a symmetry. The finest k-mesh has 75 points, with 120 empty bands and a smearing of 0.05 eV.", "The remaining notes are on the crystal's structure and ground state.", "The magnetic order is undecided, since the states that were compared may fill their orbitals differently.", "In its magnetic order, a distortion strains the crystal by up to 0.8% and shifts atoms by up to 0.03 Å, which is averaged out in the structure that is given.", "The crystal has moments on Os, which has no U, and in our tests on such compounds so narrow a gap in r²SCAN+U was typically a seventh of HSE06's."]}, "run_times": {"this_calculation": ["r²SCAN single point with force-theorem magnetic anisotropy (18 atoms, 75 k-points, spin-polarised): 19 s on 16 vCPUs (AMD EPYC).", "pymatgen, Ewald sums of magnetic dipoles: 1 s on 4 vCPUs (AMD EPYC).", "Together these used 5.1 vCPU-minutes."]}}